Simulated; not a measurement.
{"formula": "Ti5MoBi2", "space_group": "I4/mmm", "property": "vacancy", "of": {"defect": "Ti vacancy", "charge": 0}, "method": {"name": "r²SCAN supercell, relaxed in a fixed cell", "program": "dft", "known_error": "In 25 pure metals the vacancy's energy was 0.3 eV from the measured one on average and up to 1.1 eV off; no alloy or metallic compound was checked, and of magnetic compounds only two oxides, whose O vacancies were 0.3 and 0.9 eV too high."}, "notes": ["An element's sites are numbered in the order in which the structure lists them.", "The values leave out spin–orbit coupling."], "values": {"formation_energy_with_its_atom_put_in_its_element_eV": null, "element_as": null, "change_of_net_moment_muB": null}, "structure": {"cell": {"a": 4.946, "c": 12.002}, "sites": [["Ti", "2a", 0, 0, 0], ["Ti", "8g", 0, 0.5, 0.1158], ["Mo", "2b", 0, 0, 0.5], ["Bi", "4e", 0, 0, 0.2493]], "relaxed_in": "r²SCAN", "starting_structure": "a calculated one from the Alexandria database"}, "ground_state": {"method": "r²SCAN", "program": "dft", "energy_above_hull_meV_per_atom": 88, "magnetic_order": "none"}, "notes_on_the_results": {"notes": ["Its energy isn't settled. It changes the moments of atoms over 5.2 Å away by up to 0.6 μB, so either its own holes or electrons have settled far from it, or the whole supercell has turned magnetic. In a supercell of 48 atoms that repeats every 9.9 Å, the calculation gave 1.65 eV for the vacancy on Ti1, against ω-Ti (space group P6/mmm, lower in r²SCAN than its usual form). The cell's net moment changed by 2.26 μB. A lone vacancy's energy in this crystal may be very different, so nothing here counts as a value. A learned potential (PET-OMat) gave DFT its first guess."]}, "run_times": {"this_property": ["The learned potential PET-OMat, relaxations of a supercell with a vacancy (47 atoms, 2 defect positions): 37 s on 16 vCPUs (AMD EPYC).", "r²SCAN relaxation in a fixed cell, 5 runs (3×3×3 k-mesh): from 27 s (48 atoms, 4 steps) to 11 min (47 atoms, spin-polarised, 4 steps) on 16 vCPUs, summing to 15 min.", "r²SCAN single point, 11 runs (47 atoms, spin-polarised): from 66 s (3×3×3 k-mesh) to 16 min (180 k-points) on 16 vCPUs, summing to 59 min.", "r²SCAN single point, 2 runs (8 atoms): 18 s (162 k-points) and 82 s (1,080 k-points) on 4 vCPUs (Intel Xeon).", "Together these used 20 vCPU-hours.", "Its runs, timed or not, include those on the perfect crystal, but not any shared ones behind its element's energy."]}}